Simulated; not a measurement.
{"formula": "CdCl2", "space_group": "R-3m", "property": "relaxed structure and ground state", "method": {"name": "AM05", "program": "VASP 6.6.1", "in_general": "The crystal is relaxed with density functional theory in VASP, a plane-wave PAW code, using AM05, a GGA functional, with spin. DFT starts from a learned potential's guess (PET-MAD or PET-OMat) where that lies near the starting structure, and from the starting structure too where the guess goes far. A few collinear magnetic orders are tried wherever a moment survives, and the relaxation keeps the starting symmetry unless such an order lowers it. All this is at 0 K, for perfectly ordered crystals, without zero-point energy, spin–orbit coupling, a Hubbard U or long-range dispersion forces. VASP gives the energies, forces and stresses, and our own optimiser moves the atoms and the cell, with the stress corrected for the finite cutoff."}, "caution": "Some of these results are doubtful; see the notes after them.", "values": {"volume_Å3_per_atom": 40.81, "density_g_per_cm3": 2.49, "band_gap_eV": 4.02, "least_direct_gap_eV": 4.02, "magnetic_order": "none"}, "structure": {"cell": {"a": 3.846, "c": 28.663}, "sites": [["Cd", "3a", 0, 0, 0], ["Cl", "6c", 0, 0, 0.2838]], "relaxed_in": "AM05", "starting_structure": "a measured one from the Crystallography Open Database", "before_relaxation": {"space_group": "R-3m", "cell": {"a": 3.853, "c": 17.458}, "sites": [["Cd", "3a", 0, 0, 0], ["Cl", "6c", 0, 0, 0.25]]}}, "measured": ["The calculation began from the structure of COD 1011332 (Zeitschrift für Kristallographie 74, 546, 1930)."], "notes_on_the_results": {"notes": ["Relaxed CdCl₂: space group R-3m, 3 atoms in the primitive cell, 40.81 Å³ per atom, 2.49 g/cm³", "Neighbours: Cd has 6 Cl at 2.64 Å [CdCl₆ octahedron, angles 86 to 94°]. Cl has 3 Cd at 2.64 Å. The shortest Cd–Cd distance is 3.85 Å.", "The strongest bonds, judged by their lengths, form layers, and the shortest contact between those is Cl–Cl at 7.07 Å.", "DFT ends in this structure from a learned potential's guess, which lay near the starting structure.", "Elemental Cl couldn't be calculated in AM05, so there is no formation energy.", "Magnetism: no moments survive from a start with parallel spins.", "Band gap (AM05): 4.02 eV, direct, at Γ."], "on_the_method": {"caveats": ["Its layers, chains or molecules are all but unbound in this functional, so its volume probably depends on where the relaxation stopped."]}}, "run_times": {"this_calculation": ["VASP, AM05 single point (3 atoms, 64 k-points, spin-polarised, light settings): 17 s on 16 vCPUs (AMD EPYC).", "The learned potential PET-OMat, finite-difference Hessian to precondition DFT's relaxation, 4 runs (3 atoms): 8 to 9 s each on 4 vCPUs, summing to 35 s.", "VASP, AM05 relaxation, 4 runs (3 atoms): from 1.8 min (64 k-points, 11 steps) to 12 min (49 k-points, 5 steps) on 16 vCPUs, summing to 29 min.", "VASP, AM05 single point with band energies (3 atoms, 100 k-points, bands at 68 k-points): 3.1 min on 16 vCPUs (Intel Xeon).", "Together these used 8.6 vCPU-hours."]}}